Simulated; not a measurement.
{"formula": "CaAg5F8", "space_group": "I-4", "property": "relaxed structure and formation energy", "method": {"name": "r²SCAN", "program": "dft", "known_error": "On oxides and halides in our tests, it missed measured formation enthalpies by 0.07 eV per atom and volumes by 1% on average. Its competing phases and elements may have used any of our builds. Put on one zero, their energies agreed within 0.13 meV per atom in nine of ten, but about one magnetic run in fifty ended in another state."}, "notes": ["The hull is built from a list of measured and predicted phases of these elements, in the same method. Most of those were relaxed by a learned potential and then loosely by DFT, which in a few left the potential's cell as it was.", "In our tests the cohesive energies of 22 transition metals missed by 0.4 eV per atom on average, and a compound carries its elements' errors in proportion.", "A label such as Ag1 counts that element's sites, in the structure's order.", "The formation energy is relative to fcc Ag, fcc Ca and F₂ molecules.", "Our list of phases has no other structure of this formula, so none was compared.", "r²SCAN can choose the wrong magnetic order, or give one to a crystal that really has none."], "caution": "Some of these results are doubtful; see the notes after them.", "structure": {"cell": {"a": 6.947, "c": 7.835}, "sites": [["Ag", "2a", 0, 0, 0], ["Ag", "8g", 0.0818, 0.2582, 0.6423], ["Ca", "2c", 0, 0.5, 0.25], ["F", "8g", 0.0436, 0.3045, 0.9871], ["F", "8g", 0.0668, 0.1935, 0.3204]], "relaxed_in": "r²SCAN", "before_relaxation": {"source": "a calculated one from the Alexandria database", "space_group": "I-4", "cell": {"a": 7.185, "c": 8.159}, "sites": [["Ag", "2a", 0, 0, 0], ["Ag", "8g", 0.0267, 0.2598, 0.6378], ["Ca", "2c", 0, 0.5, 0.25], ["F", "8g", 0.0169, 0.3074, 0.9797], ["F", "8g", 0.0196, 0.1963, 0.3227]]}}, "values": {"formation_energy_eV_per_atom": -1.842, "energy_above_hull_meV_per_atom": 20, "cohesive_energy_eV_per_atom": 3.52, "band_gap_eV": 0.52, "gap_is_direct": false, "least_direct_gap_eV": 0.63, "density_g_per_cm3": 6.42, "volume_Å3_per_atom": 13.5, "magnetic_order": "ferromagnetic", "kind_of_order_is_decided_in_this_method": false, "net_moment_μB_per_formula_unit": 1.0, "dimensions_of_bonding": 3, "is_polar": false, "nearest_neighbours_Å": {"Ag–F": 2.14, "Ca–F": 2.25}, "neighbours": {"Ag1": "8 F (4 at 2.14 and 4 at 2.88 Å) [AgF₄ square]", "Ag2": "8 F at 2.35 to 2.91 Å and 2 Ag at 3.02 Å", "Ca": "8 F (4 at 2.25 and 4 at 2.49 Å) [CaF₈ triangular dodecahedron]", "F1": "5 Ag at 2.14 to 2.91 Å and 1 Ca at 2.49 Å", "F2": "1 Ca at 2.25 Å and 5 Ag at 2.35 to 2.88 Å"}, "shortest_distances_of_other_pairs_Å": {"Ag–Ca": 3.52}, "lowest_mixture_of_other_formulas": [{"formula": "AgF", "space_group": "P6_3/mmc", "share_of_atoms": 0.571, "formation_energy_eV_per_atom": -1.159, "structure_is_from": "our own calculations"}, {"formula": "CaAgF4", "space_group": "I4/mcm", "share_of_atoms": 0.429, "formation_energy_eV_per_atom": -2.798, "structure_is_by_analogy": true}], "energy_above_that_mixture_meV_per_atom": 20}, "notes_on_the_results": {"notes": ["DFT reaches this structure both by itself and after a learned potential has taken the relaxation's first steps. No distortion of lower symmetry was looked for, except any that an order of spins or orbitals brings, so the crystal may be unstable against one.", "Through its 8 F, Ag1 shares faces with 8 Ag, edges with 4 Ca, and corners with 8 Ag. Through its 8 F, Ag2 shares faces with 6 Ag and 2 Ca, edges with 4 Ag, and corners with 6 Ag and 2 Ca. Through its 8 F, Ca shares faces with 8 Ag, edges with 4 Ag, and corners with 8 Ag.", "The AgF in the mixture lies 20 meV per atom below a measured form, which is in space group Fm-3m (COD 9008598).", "The relaxed crystal is itself among the listed phases, one from Alexandria.", "The magnetic order is undecided, since the lowest states are too close to rank with confidence.", "The band gap runs from the top of the valence bands at Γ in the majority spin to the bottom of the conduction bands at the zone-boundary point k = (0, 0, 1) in the other. The least direct gap within one spin lies at a point near k = (0.03, 0.64, 0.04). Here k is in the reciprocal axes of the conventional cell.", "Without a U, the gap in r²SCAN of a compound with moments on an open d shell can be several times too narrow."]}, "run_times": {"relaxation_and_ground_state": ["The learned potential PET-MAD, first guess at the structure, which DFT may not use (14 atoms): 11 s on 4 vCPUs (AMD EPYC).", "r²SCAN single point, 5 runs (14 atoms): from 12 s (108 k-points, light settings) to 22 s (128 k-points, spin-polarised, light settings) on 4 vCPUs (AMD EPYC), summing to 91 s.", "r²SCAN single point, 7 runs (spin-polarised): from 13 s (28 atoms, 54 k-points, light settings) to 28 s (28 atoms, 64 k-points, light settings) on 16 vCPUs (AMD EPYC), summing to 2.1 min.", "r²SCAN relaxation, 2 runs (14 atoms, spin-polarised): 16 s (4×4×4 k-mesh, 8 steps) and 22 s (108 k-points, 7 steps) on 16 vCPUs (AMD EPYC).", "r²SCAN single point with band energies, 2 runs (14 atoms, 192 k-points, spin-polarised): 16 s (bands at 24 k-points) and 25 s (bands at 88 k-points) on 16 vCPUs (AMD EPYC).", "Together these used 61 vCPU-minutes."]}}